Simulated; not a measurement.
{"material": "an amorphous solid of 25.0% Na₂O, 75.0% SiO₂ by moles", "nominal_atomic_percent": {"Na": 16.67, "O": 58.33, "Si": 25.0}, "how_its_cells_were_made": "The learned potential PET-MAD-S 1.6 cooled 6 melts of about 96 atoms (starting temperature 3500 to 4200 K) at 77 to 93 K/ps, with its pressure corrected to DFT's, to 45% of their starting temperature, and then to 300 K in a few ps. VASP, in r²SCAN+rVV10 without spin, then relaxed each glass's atoms and volume at 0 K. Springs kept the hot anions from pairing. So fast a quench leaves more disorder than a real glass has, and the composition may really crystallise or unmix.", "cell": "Number 3 of 6. One cell's values scatter about the glass's.", "atoms_in_the_cell": {"Na": 16, "O": 56, "Si": 24}, "structure": {"method": "A learned potential's quench, last relaxed in r²SCAN+rVV10 by our DFT code.", "cubic_cell_side_angstrom": 11.097, "positions_angstrom": {"Na": [[2.79, 4.12, 1.69], [0.59, 5.18, 10.83], [9.0, 0.36, 10.74], [9.41, 0.1, 6.09], [0.7, 10.32, 3.53], [2.3, 7.59, 2.23], [8.7, 4.07, 10.18], [7.51, 7.79, 11.05], [3.06, 2.25, 9.39], [10.35, 3.12, 7.96], [5.33, 0.57, 5.42], [10.88, 8.72, 5.45], [5.34, 3.8, 3.38], [10.59, 8.32, 1.28], [3.26, 1.23, 1.12], [7.72, 8.12, 4.72]], "O": [[8.43, 1.9, 6.85], [8.76, 9.51, 0.87], [8.22, 4.11, 5.39], [3.24, 10.32, 10.97], [10.05, 2.56, 4.07], [4.84, 5.04, 5.31], [1.11, 0.68, 10.82], [8.8, 9.03, 6.48], [5.17, 10.28, 8.17], [0.55, 10.88, 5.99], [7.61, 6.9, 7.5], [5.99, 3.09, 6.5], [2.68, 11.01, 7.77], [1.11, 9.28, 9.96], [1.57, 3.18, 11.08], [10.72, 2.01, 1.48], [1.21, 6.82, 9.32], [3.14, 7.79, 10.93], [10.22, 2.31, 10.07], [2.58, 6.22, 5.64], [9.8, 7.84, 8.72], [3.79, 2.24, 3.02], [8.7, 0.38, 2.67], [4.66, 8.83, 1.78], [4.53, 10.13, 3.84], [1.29, 1.48, 3.42], [7.84, 4.25, 7.96], [9.38, 4.91, 3.13], [2.41, 3.33, 4.95], [9.59, 9.1, 3.44], [6.69, 0.24, 10.01], [6.21, 0.66, 3.28], [5.5, 8.94, 10.37], [3.51, 5.61, 3.1], [2.18, 8.75, 4.22], [0.25, 6.92, 6.9], [3.51, 3.76, 7.3], [0.92, 4.5, 6.65], [1.2, 9.72, 1.48], [0.72, 3.99, 2.83], [1.49, 2.07, 7.16], [4.79, 2.06, 10.77], [5.52, 5.36, 7.89], [7.25, 5.86, 9.97], [2.95, 0.88, 5.34], [3.96, 9.46, 6.13], [4.57, 7.56, 4.57], [3.14, 8.47, 8.42], [10.36, 5.23, 8.95], [0.21, 6.02, 4.47], [7.61, 2.88, 3.2], [5.37, 11.01, 1.13], [7.19, 1.74, 0.96], [7.0, 9.38, 2.83], [0.22, 6.31, 1.76], [7.58, 9.19, 8.87]], "Si": [[2.12, 3.42, 6.52], [10.97, 5.4, 2.99], [2.71, 1.96, 4.11], [4.97, 4.35, 6.77], [6.25, 9.94, 9.33], [8.48, 8.26, 7.82], [0.12, 2.49, 2.92], [1.58, 10.28, 0.07], [2.16, 8.08, 9.64], [3.82, 6.11, 4.55], [1.81, 0.54, 6.52], [4.19, 9.03, 0.26], [5.56, 10.18, 2.57], [8.82, 3.64, 3.99], [1.01, 5.94, 5.87], [7.44, 1.39, 2.55], [0.35, 2.14, 11.06], [10.87, 6.63, 8.47], [3.69, 8.95, 4.61], [7.06, 5.65, 8.43], [8.58, 9.82, 2.43], [3.71, 9.76, 7.66], [7.65, 3.24, 6.7], [5.93, 1.09, 0.12]]}}, "density": {"method": "The volume that VASP's r²SCAN+rVV10 gave after the learned potential's quench.", "known_error": "It was 4% from the measured density (root mean square) in 45 oxide glasses and dense films.", "g_per_cm3": 2.35}, "thermal_conductivity": {"method": "Calculated by the harmonic theory of Allen and Feldman, in r²SCAN+rVV10 without spin, by our plane-wave PAW DFT code. That relaxed the cell's atoms again at its volume, to 0.003 eV/Å, and found its force constants by perturbation theory, at 500 eV and Γ. They were interpolated to 4×4×4 wavevectors, with the long-ranged forces of the Born charges. A mode's diffusivity sums its couplings to the others by the heat flux, and we gave that sum's delta function a Gaussian's standard deviation of 1.3 meV, which is four spacings of the lower half of the modes. The modes have Bose–Einstein statistics, and the structure is frozen at every temperature. Anharmonicity, the long free paths of sound waves, any electrons' heat and a film's interfaces are left out.", "known_error": "It usually reads low, and it failed its check on films. For about 55 bulk oxide glasses at room temperature, it gave a median 0.8 of the measured value, and 0.65 to 1.1 for eight in ten. About a quarter of those were measured as diffusivities, which we multiplied by our own heat capacities. For 19 oxide and nitride films the median was 0.8 too, but that range was 0.5 to 1.6, and it predicted the changes between one laboratory's films no better than assuming none. In–Zn and In–Ga–Zn oxides read 0.45 to 0.75, and no oxide of Hf or Zr could be checked. Other temperatures are nearly unchecked, and the cold values can be much lower still, as Si₃N₄'s was at 100 K.", "at_300_k_w_per_m_k": 0.74, "along_x_y_and_z_at_300_k_w_per_m_k": [0.786, 0.729, 0.706], "by_temperature_w_per_m_k": {"100 K": 0.413, "150 K": 0.544, "200 K": 0.631, "250 K": 0.693, "300 K": 0.74, "400 K": 0.806, "500 K": 0.848, "600 K": 0.875}}, "dielectric_response": {"method": "Perturbation theory in r²SCAN+rVV10 by our DFT code, on a shifted 2×2×2 mesh, with the ions' part from the harmonic modes at Γ. One soft mode can dominate that part in a cell.", "known_error": "These weren't themselves checked against measurements. In 356 oxide cells both constants were a median 2% above those of a method in VASP, whose static constant erred by about 25% against measured oxides. That one was 1.6 to 1.8 times too high for five of nine films with much La or Zr, and only 0.4 to 0.6 of the four highest measured constants, those of Nb₂O₅, SrTa₂O₆, LaLuO₃ and a bismuth borate.", "electronic_dielectric_constant": 2.2, "static_dielectric_constant": 5.94, "mean_born_charges_e": {"Na": 1.06, "O": -1.58, "Si": 2.98}}, "run_times": ["r²SCAN+rVV10 relaxation, perturbation theory with a field and Allen–Feldman sums in our DFT code (96 atoms): 291 s on 16 vCPUs (AMD EPYC)."]}